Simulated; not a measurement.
{"series": "The ions of RuHX, in the gas", "what_changes": "the ligand X", "about": "These values are gathered from the members' own records, and the series may have further members that aren't given here. A pair of members is compared in the methods that have both. The methods disagree on it if two put it in opposite orders, each by more than any stated margin, and it's otherwise too close to tell if one is within that margin. Signs are counted likewise. A percentage is null where the mean size is within the margin. Agreement between methods doesn't show that they're right.", "quantities": [{"quantity": "the vertical ionisation energy, in eV", "methods_and_checks": ["Single points in PySCF, in a triple-zeta basis with diffuse functions (quadruple zeta for CCSD(T)), on ωB97X-D3(BJ) structures, with a shared spin–orbit shift and, unless the value is vertical, zero-point energy. A member may never have been made. The check that follows covers only the members that are marked as within it. On 24 measured vertical ionisation energies of transition metals' compounds (d⁰ and d¹⁰ halides and oxides, metallocenes and two carbonyls), ωB97M-V is off by a mean of 0.22 eV (2.3%), which passes the limit of 5% that was set beforehand, as do its trends."], "members": [{"member": "RuCpH (X = Cp)", "ωB97M-V": 7.38, "PBE0-D3(BJ)": 7.3, "r²SCAN-D4": 7.27, "B2GP-PLYP-D3(BJ)": 7.44, "CCSD(T)": 7.49}, {"member": "Ru(MeCp)H (X = MeCp, methylcyclopentadienyl)", "ωB97M-V": 7.25, "PBE0-D3(BJ)": 7.16, "r²SCAN-D4": 7.14, "B2GP-PLYP-D3(BJ)": 7.32, "CCSD(T)": 7.38}, {"member": "RuH2 (X = H)", "ωB97M-V": 8.36, "PBE0-D3(BJ)": 8.32, "r²SCAN-D4": 8.37, "B2GP-PLYP-D3(BJ)": 8.35, "CCSD(T)": 8.29}, {"member": "RuHF (X = F)", "note": "In the reference determinant of B2GP-PLYP-D3(BJ), RuHF⁺ at the neutral's structure is a mixture of spins (⟨S²⟩ is 4.13, against 3.75 for a pure quartet), which makes B2GP-PLYP-D3(BJ) less sure. The triplet of RuHF lies too close to its quintet to be sure of its spin.", "ωB97M-V": 9.84, "PBE0-D3(BJ)": 9.91, "r²SCAN-D4": 9.85, "B2GP-PLYP-D3(BJ)": 10.04, "CCSD(T)": 10.03}, {"member": "RuHCl (X = Cl)", "note": "The methods disagree on the spin of RuHCl: the triplet is lower in ωB97M-V, by up to 0.05 eV. The relaxed RuHCl is taken as the quintet in every method.", "ωB97M-V": 9.97, "PBE0-D3(BJ)": 9.71, "r²SCAN-D4": 9.54, "B2GP-PLYP-D3(BJ)": 9.78, "CCSD(T)": 9.74}], "agreement": {"margin": 0.05, "all methods": {"on_each_member's_sign": {"agree": 5, "disagree": 0}, "on_each_pair's_order": {"agree": 9, "disagree": 1}}, "PBE0-D3(BJ) against ωB97M-V": {"on_each_member's_sign": {"agree": 5, "disagree": 0}, "on_each_pair's_order": {"agree": 9, "disagree": 1}, "mean_difference": -0.08, "mean_absolute_difference_as_percent_of_the_mean_size": 1.3, "mean_absolute_difference_in_changes_between_members_as_percent_of_their_mean_size": 9.0}, "r²SCAN-D4 against ωB97M-V": {"on_each_member's_sign": {"agree": 5, "disagree": 0}, "on_each_pair's_order": {"agree": 9, "disagree": 1}, "mean_difference": -0.126, "mean_absolute_difference_as_percent_of_the_mean_size": 1.6, "mean_absolute_difference_in_changes_between_members_as_percent_of_their_mean_size": 12.7}, "B2GP-PLYP-D3(BJ) against ωB97M-V": {"on_each_member's_sign": {"agree": 5, "disagree": 0}, "on_each_pair's_order": {"agree": 9, "disagree": 1}, "mean_difference": 0.026, "mean_absolute_difference_as_percent_of_the_mean_size": 1.2, "mean_absolute_difference_in_changes_between_members_as_percent_of_their_mean_size": 10.9}, "CCSD(T) against ωB97M-V": {"on_each_member's_sign": {"agree": 5, "disagree": 0}, "on_each_pair's_order": {"agree": 9, "disagree": 1}, "mean_difference": 0.026, "mean_absolute_difference_as_percent_of_the_mean_size": 1.7, "mean_absolute_difference_in_changes_between_members_as_percent_of_their_mean_size": 13.2}}}, {"quantity": "the adiabatic ionisation energy, in eV", "methods_and_checks": ["Single points in PySCF, in a triple-zeta basis with diffuse functions (quadruple zeta for CCSD(T)), on ωB97X-D3(BJ) structures, with a shared spin–orbit shift and, unless the value is vertical, zero-point energy. A member may never have been made. Each ion has the lowest form that any start reached. Other isomers weren't searched for, and may lie lower. The check that follows covers only the members that are marked as within it. On 23 measured adiabatic ionisation energies of transition metals' compounds (small oxides, carbonyls, Cp compounds and three monofluorides), ωB97M-V is off by a mean of 0.22 eV (2.9%), which passes the limit of 5% that was set beforehand, as do its trends."], "members": [{"member": "RuCpH (X = Cp)", "ωB97M-V": 7.11, "PBE0-D3(BJ)": 7.04, "r²SCAN-D4": 7.0, "B2GP-PLYP-D3(BJ)": 7.15, "CCSD(T)": 7.21}, {"member": "Ru(MeCp)H (X = MeCp, methylcyclopentadienyl)", "ωB97M-V": 6.94, "PBE0-D3(BJ)": 6.87, "r²SCAN-D4": 6.83, "B2GP-PLYP-D3(BJ)": 7.0, "CCSD(T)": 7.07}, {"member": "RuH2 (X = H)", "note": "RuH2⁺ has 1 new H–H contact at a bonding distance (0.82 Å). So this value isn't comparable with an intact ion's.", "ωB97M-V": 7.32, "PBE0-D3(BJ)": 7.45, "r²SCAN-D4": 7.69, "B2GP-PLYP-D3(BJ)": 7.34, "CCSD(T)": 7.42}, {"member": "RuHF (X = F)", "note": "The triplet of RuHF lies too close to its quintet to be sure of its spin.", "ωB97M-V": 8.9, "PBE0-D3(BJ)": 8.91, "r²SCAN-D4": 8.82, "B2GP-PLYP-D3(BJ)": 8.94, "CCSD(T)": 8.98}, {"member": "RuHCl (X = Cl)", "note": "The methods disagree on the spin of RuHCl: the triplet is lower in ωB97M-V, by up to 0.05 eV. The relaxed RuHCl is taken as the quintet in every method.", "ωB97M-V": 8.48, "PBE0-D3(BJ)": 8.44, "r²SCAN-D4": 8.36, "B2GP-PLYP-D3(BJ)": 8.43, "CCSD(T)": 8.5}], "agreement": {"margin": 0.05, "all methods": {"on_each_member's_sign": {"agree": 5, "disagree": 0}, "on_each_pair's_order": {"agree": 10, "disagree": 0}}, "PBE0-D3(BJ) against ωB97M-V": {"on_each_member's_sign": {"agree": 5, "disagree": 0}, "on_each_pair's_order": {"agree": 10, "disagree": 0}, "mean_difference": -0.008, "mean_absolute_difference_as_percent_of_the_mean_size": 0.8, "mean_absolute_difference_in_changes_between_members_as_percent_of_their_mean_size": 9.1}, "r²SCAN-D4 against ωB97M-V": {"on_each_member's_sign": {"agree": 5, "disagree": 0}, "on_each_pair's_order": {"agree": 10, "disagree": 0}, "mean_difference": -0.01, "mean_absolute_difference_as_percent_of_the_mean_size": 2.0, "mean_absolute_difference_in_changes_between_members_as_percent_of_their_mean_size": 19.1}, "B2GP-PLYP-D3(BJ) against ωB97M-V": {"on_each_member's_sign": {"agree": 5, "disagree": 0}, "on_each_pair's_order": {"agree": 10, "disagree": 0}, "mean_difference": 0.022, "mean_absolute_difference_as_percent_of_the_mean_size": 0.5, "mean_absolute_difference_in_changes_between_members_as_percent_of_their_mean_size": 4.5}, "CCSD(T) against ωB97M-V": {"on_each_member's_sign": {"agree": 5, "disagree": 0}, "on_each_pair's_order": {"agree": 10, "disagree": 0}, "mean_difference": 0.086, "mean_absolute_difference_as_percent_of_the_mean_size": 1.1, "mean_absolute_difference_in_changes_between_members_as_percent_of_their_mean_size": 4.5}}}, {"quantity": "the adiabatic electron affinity, in eV", "methods_and_checks": ["Single points in PySCF, in a triple-zeta basis with diffuse functions (quadruple zeta for CCSD(T)), on ωB97X-D3(BJ) structures, with a shared spin–orbit shift and, unless the value is vertical, zero-point energy. A member may never have been made. Each ion has the lowest form that any start reached. Other isomers weren't searched for, and may lie lower. The check that follows covers only the members that are marked as within it. On 36 measured adiabatic electron affinities of transition metals' compounds (mostly oxides and carbonyls, with only two halides), ωB97M-V is off by a mean of 0.20 eV (9.8%), which passes the limit of 12% that was set beforehand, as do its trends."], "members": [{"member": "RuCpH (X = Cp)", "note": "The quartet of RuCpH⁻ lies too close to its doublet to be sure of its spin. In the reference determinant of B2GP-PLYP-D3(BJ), RuCpH⁻ is a mixture of spins (⟨S²⟩ is 1.02, against 0.75 for a pure doublet), which makes B2GP-PLYP-D3(BJ) less sure. Its own record has more doubts."}, {"member": "Ru(MeCp)H (X = MeCp, methylcyclopentadienyl)", "note": "The quartet of Ru(MeCp)H⁻ lies too close to its doublet to be sure of its spin. "}, {"member": "RuH2 (X = H)", "ωB97M-V": 1.06, "PBE0-D3(BJ)": 0.87, "r²SCAN-D4": 0.85, "B2GP-PLYP-D3(BJ)": 0.98, "CCSD(T)": 1.07}, {"member": "RuHF (X = F)", "note": "The triplet of RuHF lies too close to its quintet to be sure of its spin.", "ωB97M-V": 1.96, "PBE0-D3(BJ)": 1.75, "r²SCAN-D4": 1.78, "B2GP-PLYP-D3(BJ)": 1.92, "CCSD(T)": 1.91}, {"member": "RuHCl (X = Cl)", "note": "The methods disagree on the spin of RuHCl: the triplet is lower in ωB97M-V, by up to 0.05 eV. The relaxed RuHCl is taken as the quintet in every method.", "ωB97M-V": 2.36, "PBE0-D3(BJ)": 2.1, "r²SCAN-D4": 2.1, "B2GP-PLYP-D3(BJ)": 2.29, "CCSD(T)": 2.27}]}, {"quantity": "the peak of the total cross section for ionisation by electrons, in Å²", "methods_and_checks": ["The binary-encounter-Bethe (BEB) model, on PySCF's Hartree–Fock orbitals with its threshold moved to DFT's ionisation energy, or on G₀W₀'s levels from ωB97X-D3(BJ). Both have core potentials beyond Ne. On 1 measured peak cross section of a transition metal's compound, BEB on Hartree–Fock's levels is off by 0.30 Å² (2.0%), but that is too few to judge."], "members": [{"member": "RuCpH (X = Cp)", "BEB on Hartree–Fock's levels": 17.0, "BEB on G₀W₀'s levels": 20.0}, {"member": "Ru(MeCp)H (X = MeCp, methylcyclopentadienyl)", "BEB on Hartree–Fock's levels": 19.7, "BEB on G₀W₀'s levels": 23.1}, {"member": "RuH2 (X = H)", "BEB on Hartree–Fock's levels": 7.44, "BEB on G₀W₀'s levels": 8.46}, {"member": "RuHF (X = F)", "note": "The triplet of RuHF lies too close to its quintet to be sure of its spin.", "BEB on Hartree–Fock's levels": 5.95, "BEB on G₀W₀'s levels": 7.23}, {"member": "RuHCl (X = Cl)", "note": "The methods disagree on the spin of RuHCl: the triplet is lower in ωB97M-V, by up to 0.05 eV. The relaxed RuHCl is taken as the quintet in every method.", "BEB on Hartree–Fock's levels": 8.47, "BEB on G₀W₀'s levels": 9.76}], "agreement": {"BEB on G₀W₀'s levels against BEB on Hartree–Fock's levels": {"on_each_member's_sign": {"agree": 5, "disagree": 0}, "on_each_pair's_order": {"agree": 10, "disagree": 0}, "mean_difference": 2.0, "mean_absolute_difference_as_percent_of_the_mean_size": 17.1, "mean_absolute_difference_in_changes_between_members_as_percent_of_their_mean_size": 17.5}}}, {"quantity": "the mean static electronic polarisability, in Å³", "methods_and_checks": ["ωB97M-V without its VV10 term, in PySCF, with all electrons in x2c-TZVPPall and diffuse functions. The polarisability is the electronic part alone, from the dipole in small static fields. The check that follows covers only the members that are marked as within it. On 16 measured polarisabilities (of hydrides, halides, three metallocenes and OsO4), ωB97M-V is off by a mean of 0.31 Å³ (3.6%), which passes the limit of 6% that was set beforehand, as do its trends."], "members": [{"member": "RuCpH (X = Cp)", "ωB97M-V": 12.9}, {"member": "Ru(MeCp)H (X = MeCp, methylcyclopentadienyl)", "ωB97M-V": 14.9}, {"member": "RuH2 (X = H)", "ωB97M-V": 6.13}, {"member": "RuHF (X = F)", "note": "The triplet of RuHF lies too close to its quintet to be sure of its spin.", "ωB97M-V": 5.68}, {"member": "RuHCl (X = Cl)", "note": "The methods disagree on the spin of RuHCl: the triplet is lower in ωB97M-V, by up to 0.05 eV. The relaxed RuHCl is taken as the quintet in every method.", "ωB97M-V": 8.2}]}]}